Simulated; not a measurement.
{"formula": "RuSi4P4", "space_group": "P1", "property": "point defect", "of": {"defect": "C on P's site", "site": ["P", "1a", 0.7677, 0.6447, 0.5643]}, "method": {"name": "HSE06 supercell at one k-point, with the atoms held where r²SCAN left them after a search in PBEsol, and corrected for its size", "program": "VASP 6.6.1, with our DFT code for the band gap and the permittivities, and pydefect 0.10.1 for the correction", "known_error": "Only two deep acceptors' levels were checked, which were 0.06 and 0.13 eV deeper than measured."}, "notes": ["Only the nearest neighbours are listed, so longer bonds may be left out.", "The remaining notes are on the crystal's structure and ground state.", "The gap in r²SCAN is typically 20 to 30% too narrow, by our tests."], "caution": "Some of these results are doubtful; see the notes after them.", "values": {"host_band_gap_eV": 2.24, "stable_charges": [0, -1], "transition_levels": [{"charges": "0/-1", "above_valence_band_eV": null, "below_conduction_band_eV": null}]}, "structure": {"cell": {"a": 4.952, "b": 5.652, "c": 6.181, "alpha": 85.5, "beta": 68.24, "gamma": 70.65}, "sites": [["Ru", "1a", 0, 0, 0], ["Si", "1a", 0.2375, 0.3455, 0.4333], ["Si", "1a", 0.3599, 0.5967, 0.8812], ["Si", "1a", 0.6713, 0.777, 0.2267], ["Si", "1a", 0.845, 0.974, 0.6902], ["P", "1a", 0.1609, 0.0181, 0.3199], ["P", "1a", 0.3425, 0.2297, 0.7592], ["P", "1a", 0.6209, 0.4132, 0.1237], ["P", "1a", 0.7677, 0.6447, 0.5643]], "relaxed_in": "r²SCAN", "starting_structure": "a calculated one from the Materials Project"}, "ground_state": {"method": "r²SCAN", "program": "our DFT code", "energy_above_hull_meV_per_atom": 0, "magnetic_order": "none"}, "notes_on_the_results": {"notes": ["Charges from +1 to −1 were calculated, in a supercell of 54 atoms whose images lie 9.6 Å apart. There, at one mean-value k-point, away from Γ, VASP relaxed twelve defect structures with PBEsol, and then, with r²SCAN, the best at each charge that the defect held. A relaxation stops, often at its first step in the second functional, once it is predicted to gain under 4 meV more in the first or 8 meV in the second, and that gain is counted. One that runs out of steps may have up to 50 meV left. The size correction (after Kumagai and Oba) uses a static permittivity of 15.4 to 17.8 by axis. Of three sites it is on the one that is lowest at a charge of −1, by 0.86 and 0.95 eV in PBEsol. Its other charges were started only there, and on another site its levels may differ. Of the four sites that P has, only three were calculated.", "VASP then ran HSE06 on three of the defect's structures and on the perfect cell, with the atoms held. Those are the states that were stable in r²SCAN or might become so, and the hybrid hasn't tested any other charge. The valence-band top is the perfect cell's highest level, moved by r²SCAN's step from its k-point to the true top, and the gap of 2.2 eV is HSE06's by our DFT code.", "A carrier is widely spread in the hybrid. In so small a cell its exchange with itself and the size correction then make its level too deep, so that isn't settled. In our tests such acceptors came out 0.15 to 0.35 eV deeper than measured.", "As the Fermi level rises through the gap, the defect's charge goes from 0 to −1. (0/−1) isn't settled, and came out 0.23 eV above the valence-band top and 2.01 eV below the conduction-band bottom. No positive state was found to be stable in the gap.", "Counting from the valence-band top, the study from r²SCAN's energies, in the same gap, has (0/−1) shallow, about 0.056 eV from the valence-band top by a hydrogen-like model.", "At a charge of −1, it has 4 Si at 1.94 to 2.01 Å, where P had 4 Si at 2.27 to 2.32 Å. At a charge of 0, with one unpaired electron and 49% of the atoms' spin on three Ru, it has 4 Si at 1.94 to 2.00 Å, where P had 4 Si at 2.27 to 2.32 Å.", "At a charge of 0 a carrier has a wide orbital, which in so small a cell gains up to 0.14 eV too much by exchange with itself, so it may be bound that much less."]}, "run_times": {"this_property": ["Our DFT code, r²SCAN single point (9 atoms, 75 k-points): 9 s on 4 vCPUs (AMD EPYC).", "Our DFT code, HSE06 single point with band energies (9 atoms, 75 k-points, bands at 9 k-points): 2.1 min on 16 vCPUs (AMD EPYC).", "Our DFT code, r²SCAN single point with band energies (9 atoms, 150 k-points, bands at 4 k-points): 15 s on 4 vCPUs (AMD EPYC).", "Our DFT code, r²SCAN DFPT Γ-point phonons, permittivity and Born charges with their ground state (9 atoms, 120 k-points, further k-points of its own for the field's response): 59 s on 16 vCPUs (AMD EPYC).", "pydefect, finite-size charge corrections, 13 runs: 2 to 4 s each on 4 vCPUs (Intel Xeon), summing to 30 s.", "Its runs, timed or not, include those on the perfect crystal, and the semilocal search for the defect's structures."]}}